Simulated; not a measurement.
{"material": "amorphous SiO₂/largely crystalline HfO₂ with an oxide layer of C", "family": "dipole layers between amorphous silica and largely crystalline hafnia", "design": {"dopant": "C", "codopant": null, "share": 50}, "added_cations_1e14_per_cm2": {"C": 7.26}, "method": "Learned potentials made this structure. NEP89 quenched the two films, and PET-MAD relaxed them, and then, with every mass set to 25 u, melted the middle of the stack at 5000 K, held it at 3200 K for 4.5 ps, cooled it to 1400 K in 9 ps and then to 100 K, and relaxed it. r²SCAN at 500 eV (PAW, Γ point, dipole correction) then relaxed it for up to 12 steps, towards 0.12 eV/Å. Atoms tagged 0 stayed where the potentials put them, and those tagged 2 moved as one body. The undoped stacks' and crystalline oxides' values were calculated beforehand in the DFT code, with the same PAW files. A threshold shift is the vacuum step of a blank, which is the same stack with a layer of HfO₂, less this stack's. In trials with C alone, no chain of bonds joined the silica to the hafnia in 12 of 16 cells. The shift of such a cell is that of two separate faces with the oxide between them, and not of a bonded gate stack. About half of the carbon was free CO₂.", "check_against_measurements": "This method missed its check: for six elements, differences between mean shifts were 0.32 V off, where 0.25 was allowed and predicting no change gives 0.44. That supports a large change's direction, and not its size. The other quantities are unchecked. No measured shift was compared for C.", "limits": "There is no silicon channel, gate metal or fixed charge, and the layer was put at the interface by hand. The potentials have no explicit long-range electrostatics. PET-MAD's energies favour large dipoles more than r²SCAN's do, so it probably exaggerates differences between layers. The slab's free faces can set its gap. The melt's height is fixed by an assumed volume for each oxide, which the added thickness mostly repeats.", "note": "This is one small glass. Its step scatters from glass to glass by 0.6 to 1.2 V, depending on the layer, so only the mean of many is a prediction. A state's shares are as the DFT code divides it among the atoms, and another division would give other shares.", "zero_of_the_shifts": "The blank only adds HfO₂ to HfO₂, which should shift nothing, yet its vacuum step lies 0.26 ± 0.05 V from that of the stack with no layer, for an unknown cause. So the zero of these shifts is unsure by about that much, and those from the blank were mostly more negative than the measured ones.", "r2SCAN": {"vacuum_step_hafnia_less_silica_eV": -2.087, "slab_gap_eV": 2.952, "highest_filled_state_shares": {"Si": 0.0, "O": 0.94, "Hf": 0.03, "C": 0.04}, "lowest_empty_state_shares": {"Si": 0.0, "O": 0.44, "Hf": 0.56, "C": 0.0}, "threshold_shift_V": 0.546, "largest_force_left_eV_per_angstrom": 1.197, "dopants": {"C": {"effective_coordination_number": 2.31, "oxygen_bond_angstrom": 1.205, "share_of_its_oxygens_on_Si": 0.0, "share_of_its_oxygens_on_Hf": 0.47}}, "Si_O_Si_bridges": 47, "oxygens_on_one_Si": 2, "O_O_bonds": 0}, "structure_from_the_learned_potentials": {"cell_angstrom": [10.5, 10.5, 31.0], "elements": "Si O Si O O O O Si Si Si O Si Si O O O O O Si O O O Si Si O O Si O O Si Si O Si O O O O O Si O O Si O O O O O Si Si O O O O Si Si O O O O O O Si Si O O O O Si O Si O O O Hf Hf O Hf Hf O Hf Hf O O O O O O O O O Hf Hf Hf O O O O O O O Hf Hf Hf Hf O O O O Hf O O O Hf O O Hf O O O O O Hf O O O O O Hf O O O O Hf O Hf Hf Hf Hf O O O O O Hf O O C O C O O C O O O O C C O C C O O C O O O O", "tags": "111110010000110110011101010101100001001110000101001011000001110010111011222111211211211111222111121211121212111112122212112122121112111112111221111111111111111111111111", "positions_angstrom": [[6.29, 7.001, 9.793], [9.066, 10.079, 12.809], [1.854, 4.359, 10.836], [3.313, 1.469, 12.476], [7.197, 0.431, 10.055], [4.228, 0.771, 6.27], [3.615, 0.023, 8.625], [10.186, 5.904, 10.292], [8.544, 1.323, 6.386], [1.654, 8.799, 6.891], [7.317, 7.693, 6.368], [6.32, 3.353, 6.422], [8.07, 6.412, 12.141], [7.373, 3.295, 10.261], [10.498, 6.438, 8.812], [6.709, 6.447, 11.254], [9.674, 10.38, 16.538], [3.289, 8.769, 6.721], [4.272, 9.977, 7.24], [6.388, 8.592, 9.727], [0.694, 0.801, 12.444], [8.149, 7.483, 13.385], [1.027, 1.058, 6.102], [5.976, 3.085, 9.509], [3.034, 5.487, 8.287], [5.076, 2.354, 10.662], [7.544, 6.204, 7.01], [2.784, 2.612, 17.241], [8.376, 9.32, 8.251], [4.851, 1.37, 11.973], [8.552, 3.646, 11.284], [3.107, 3.1, 7.396], [0.102, 6.146, 7.232], [7.594, 2.522, 5.838], [7.888, 10.376, 5.97], [9.05, 2.23, 11.937], [9.104, 5.886, 6.703], [1.35, 9.315, 8.432], [1.901, 1.589, 11.735], [9.707, 0.218, 10.286], [1.06, 5.737, 11.137], [2.081, 4.222, 7.932], [1.308, 1.248, 7.707], [0.946, 4.78, 6.924], [2.177, 1.953, 5.323], [1.511, 3.164, 11.84], [8.712, 1.345, 8.031], [6.279, 9.784, 10.77], [7.343, 9.203, 6.971], [6.665, 4.953, 6.43], [5.785, 1.491, 13.316], [1.139, 9.95, 5.843], [4.885, 10.423, 11.212], [4.058, 5.436, 9.532], [8.544, 0.18, 9.155], [5.803, 9.532, 7.362], [6.145, 2.661, 7.901], [0.892, 7.412, 6.582], [7.179, 6.339, 8.589], [9.235, 6.912, 11.105], [1.494, 3.757, 9.359], [9.689, 0.715, 11.857], [2.012, 0.276, 8.819], [4.918, 3.121, 5.585], [3.392, 4.827, 10.874], [10.025, 1.533, 5.742], [1.919, 0.973, 10.245], [7.856, 9.119, 13.324], [5.319, 4.518, 9.236], [3.613, 2.255, 6.096], [4.678, 6.893, 9.666], [6.787, 9.178, 12.151], [2.062, 9.579, 23.828], [9.068, 7.908, 24.958], [0.329, 5.471, 23.35], [0.213, 6.042, 21.351], [9.062, 2.562, 22.738], [9.031, 7.728, 21.124], [9.078, 4.482, 23.855], [3.922, 5.607, 19.474], [5.624, 7.76, 21.265], [7.319, 6.663, 25.086], [5.372, 4.39, 19.918], [7.346, 1.05, 22.615], [5.566, 1.516, 24.532], [7.927, 3.604, 18.902], [4.088, 9.081, 21.244], [4.23, 5.555, 17.491], [8.275, 4.799, 12.447], [2.036, 9.881, 20.15], [3.809, 0.18, 24.365], [7.31, 0.18, 24.376], [5.566, 7.916, 24.951], [9.068, 9.578, 20.041], [6.485, 5.518, 17.436], [5.551, 6.968, 19.491], [0.098, 1.292, 18.728], [3.821, 9.102, 25.668], [7.519, 0.849, 18.584], [9.069, 1.512, 24.548], [1.568, 2.701, 18.881], [0.468, 5.701, 19.402], [5.588, 2.571, 22.691], [3.829, 5.475, 23.348], [2.198, 4.466, 19.634], [2.068, 1.516, 24.53], [7.326, 6.22, 21.363], [2.057, 7.009, 23.151], [3.78, 0.51, 20.511], [3.676, 1.012, 22.518], [10.004, 8.098, 16.341], [5.604, 1.42, 20.875], [2.078, 2.589, 22.755], [5.579, 4.488, 23.845], [9.085, 6.564, 19.395], [0.308, 0.178, 24.375], [5.559, 7.008, 23.146], [3.818, 6.661, 25.089], [4.662, 1.763, 16.422], [0.314, 9.098, 25.676], [3.301, 7.564, 12.689], [6.371, 0.982, 15.25], [7.308, 9.101, 25.677], [4.417, 9.884, 14.899], [2.078, 4.486, 23.846], [0.319, 6.657, 25.095], [7.332, 3.561, 22.297], [7.334, 5.472, 23.348], [0.32, 3.513, 22.32], [5.312, 5.237, 15.559], [1.188, 6.035, 17.128], [5.567, 9.581, 23.816], [7.436, 0.316, 20.702], [9.048, 1.582, 20.871], [8.87, 2.346, 17.849], [0.177, 0.168, 20.575], [7.04, 5.318, 19.354], [2.065, 7.911, 24.957], [3.831, 3.561, 22.323], [0.308, 8.705, 21.556], [0.412, 0.93, 22.507], [9.071, 7.005, 23.15], [9.062, 9.575, 23.831], [2.202, 8.049, 21.223], [6.252, 10.262, 17.053], [2.137, 1.898, 20.651], [5.352, 5.428, 16.749], [10.471, 2.761, 15.962], [0.852, 2.278, 15.364], [7.26, 8.897, 21.539], [7.744, 2.034, 16.182], [3.749, 9.103, 15.441], [7.317, 9.82, 14.667], [3.891, 1.156, 18.464], [6.058, 9.876, 19.242], [1.104, 8.122, 13.177], [2.195, 7.829, 12.912], [1.567, 5.769, 16.058], [1.906, 5.495, 14.996], [6.569, 10.476, 18.228], [3.83, 1.829, 17.352], [3.802, 6.404, 21.444], [2.023, 7.045, 19.521], [9.828, 9.234, 16.439], [3.058, 8.34, 15.962], [9.586, 4.394, 10.278], [10.49, 3.889, 18.47], [1.727, 1.816, 14.79]]}, "structure_after_r2SCAN": {"cell_angstrom": [10.5, 10.5, 31.0], "elements": "Si O Si O O O O Si Si Si O Si Si O O O O O Si O O O Si Si O O Si O O Si Si O Si O O O O O Si O O Si O O O O O Si Si O O O O Si Si O O O O O O Si Si O O O O Si O Si O O O Hf Hf O Hf Hf O Hf Hf O O O O O O O O O Hf Hf Hf O O O O O O O Hf Hf Hf Hf O O O O Hf O O O Hf O O Hf O O O O O Hf O O O O O Hf O O O O Hf O Hf Hf Hf Hf O O O O O Hf O O C O C O O C O O O O C C O C C O O C O O O O", "tags": "111110010000110110011101010101100001001110000101001011000001110010111011222111211211211111222111121211121212111112122212112122121112111112111221111111111111111111111111", "positions_angstrom": [[6.266, 6.984, 9.773], [9.066, 10.013, 12.794], [1.833, 4.346, 10.838], [3.279, 1.398, 12.461], [7.18, 0.426, 10.03], [4.228, 0.771, 6.27], [3.615, 0.023, 8.625], [10.119, 5.842, 10.252], [8.544, 1.323, 6.386], [1.654, 8.799, 6.891], [7.317, 7.693, 6.368], [6.32, 3.353, 6.422], [8.014, 6.342, 12.094], [7.271, 3.223, 10.318], [10.498, 6.438, 8.812], [6.643, 6.405, 11.236], [9.482, 8.761, 16.199], [3.289, 8.769, 6.721], [4.272, 9.977, 7.24], [6.41, 8.564, 9.675], [0.665, 0.788, 12.45], [8.121, 7.406, 13.331], [1.027, 1.058, 6.102], [5.914, 3.075, 9.485], [3.034, 5.487, 8.287], [4.926, 2.301, 10.53], [7.544, 6.204, 7.01], [2.247, 2.151, 16.368], [8.376, 9.32, 8.251], [4.767, 1.3, 11.82], [8.501, 3.592, 11.261], [3.107, 3.1, 7.396], [0.102, 6.146, 7.232], [7.594, 2.522, 5.838], [7.888, 10.376, 5.97], [9.023, 2.19, 11.916], [9.104, 5.886, 6.703], [1.35, 9.315, 8.432], [1.869, 1.573, 11.728], [9.699, 0.187, 10.288], [0.951, 5.662, 11.154], [2.081, 4.222, 7.932], [1.308, 1.248, 7.707], [0.946, 4.78, 6.924], [2.177, 1.953, 5.323], [1.507, 3.144, 11.835], [8.712, 1.345, 8.031], [6.262, 9.757, 10.701], [7.343, 9.203, 6.971], [6.665, 4.953, 6.43], [5.78, 1.41, 13.094], [1.139, 9.95, 5.843], [4.832, 10.346, 11.097], [4.037, 5.456, 9.542], [8.544, 0.18, 9.155], [5.803, 9.532, 7.362], [6.145, 2.661, 7.901], [0.892, 7.412, 6.582], [7.179, 6.339, 8.589], [9.155, 6.852, 11.041], [1.485, 3.757, 9.356], [9.659, 0.682, 11.856], [2.012, 0.276, 8.819], [4.918, 3.121, 5.585], [3.349, 4.873, 10.882], [10.025, 1.533, 5.742], [1.886, 0.966, 10.241], [7.846, 9.028, 13.241], [5.302, 4.534, 9.255], [3.613, 2.255, 6.096], [4.654, 6.914, 9.649], [6.783, 9.155, 12.074], [1.464, 8.752, 23.091], [8.47, 7.081, 24.221], [-0.269, 4.644, 22.613], [-0.38, 5.193, 20.611], [8.471, 1.751, 21.999], [8.437, 6.928, 20.407], [8.479, 3.655, 23.119], [3.316, 4.891, 18.631], [4.995, 6.955, 20.548], [6.72, 5.836, 24.349], [4.742, 3.683, 19.093], [6.831, 0.24, 21.881], [4.968, 0.689, 23.796], [7.423, 2.973, 18.654], [3.485, 8.285, 20.598], [3.703, 4.954, 16.679], [8.238, 4.744, 12.418], [1.482, 9.069, 19.443], [3.211, -0.647, 23.628], [6.712, -0.647, 23.64], [4.967, 7.089, 24.215], [8.466, 8.79, 19.375], [5.952, 4.765, 16.67], [4.929, 6.273, 18.729], [-0.307, 0.441, 18.071], [3.222, 8.275, 24.931], [6.801, -0.009, 17.971], [8.47, 0.685, 23.812], [1.139, 1.884, 18.15], [-0.132, 4.88, 18.668], [4.987, 1.772, 21.991], [3.231, 4.648, 22.612], [1.64, 3.677, 18.888], [1.469, 0.689, 23.794], [6.705, 5.436, 20.636], [1.459, 6.182, 22.415], [3.234, -0.3, 19.792], [3.091, 0.189, 21.794], [9.22, 6.48, 15.981], [5.016, 0.675, 20.211], [1.492, 1.769, 22.019], [4.981, 3.661, 23.108], [8.514, 5.836, 18.685], [-0.29, -0.649, 23.638], [4.961, 6.181, 22.409], [3.22, 5.834, 24.352], [4.389, 1.546, 16.047], [-0.284, 8.271, 24.94], [2.716, 7.626, 12.447], [6.104, 0.707, 14.956], [6.71, 8.274, 24.94], [4.334, 9.542, 14.095], [1.48, 3.659, 23.11], [-0.279, 5.83, 24.358], [6.733, 2.745, 21.596], [6.735, 4.645, 22.611], [-0.272, 2.691, 21.585], [4.808, 5.268, 14.797], [0.852, 4.902, 16.392], [4.969, 8.754, 23.079], [6.805, -0.521, 20.018], [8.413, 0.839, 19.958], [8.364, 1.602, 17.741], [-0.376, -0.661, 19.845], [6.432, 4.641, 18.611], [1.466, 7.084, 24.22], [3.237, 2.753, 21.604], [-0.268, 7.871, 20.823], [-0.268, 0.122, 21.76], [8.473, 6.178, 22.413], [8.464, 8.748, 23.094], [1.622, 7.229, 20.49], [5.35, 9.716, 16.447], [1.592, 1.093, 19.966], [4.843, 5.026, 15.963], [10.27, 1.123, 15.267], [0.634, 0.36, 15.056], [6.631, 8.084, 20.811], [7.448, 1.665, 15.963], [3.811, 8.711, 14.728], [7.236, 9.646, 14.576], [3.108, 0.753, 17.8], [5.148, 9.211, 18.623], [0.579, 7.716, 13.379], [1.642, 7.661, 12.898], [1.344, 4.8, 15.332], [1.777, 4.705, 14.273], [5.731, 9.795, 17.614], [3.311, 1.475, 16.69], [3.198, 5.602, 20.681], [1.385, 6.259, 18.764], [9.344, 7.621, 16.083], [3.268, 7.91, 15.352], [9.491, 4.341, 10.206], [9.933, 3.012, 17.825], [1.522, -0.365, 14.884]]}, "run_times": ["melt and quench of 2 cells with the learned potential PET-MAD, 64 runs (168 atoms): 2,936 to 5,599 s each on 4 vCPUs (AMD EPYC).", "r²SCAN relaxation, 125 runs (168 atoms): 223 to 1,000 s each on 16 vCPUs (AMD EPYC, Intel Xeon).", "HSE06 single point, 3 runs (168 atoms): 396 to 629 s each on 16 vCPUs (AMD EPYC).", "r²SCAN relaxation (168 atoms): 431 s on 16 vCPUs (AMD EPYC)."]}